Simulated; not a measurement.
{"material": "amorphous SiO₂/largely crystalline HfO₂ with an oxide layer of 75% Th and 25% Mg", "family": "dipole layers between amorphous silica and largely crystalline hafnia", "design": {"dopant": "Th", "codopant": "Mg", "share": 25}, "added_cations_1e14_per_cm2": {"Mg": 1.81, "Th": 5.44}, "method": "Learned potentials made this structure. NEP89 quenched the two films, and PET-MAD relaxed them, and then, with every mass set to 25 u, melted the middle of the stack at 5000 K, held it at 3200 K for 4.5 ps, cooled it to 1400 K in 9 ps and then to 100 K, and relaxed it. r²SCAN at 500 eV (PAW, Γ point, dipole correction) then relaxed it for up to 12 steps, towards 0.12 eV/Å. Atoms tagged 0 stayed where the potentials put them, and those tagged 2 moved as one body. The undoped stacks' and crystalline oxides' values were calculated beforehand in the DFT code, with the same PAW files. A threshold shift is the vacuum step of a blank, which is the same stack with a layer of HfO₂, less this stack's.", "check_against_measurements": "This method missed its check: for six elements, differences between mean shifts were 0.32 V off, where 0.25 was allowed and predicting no change gives 0.44. That supports a large change's direction, and not its size. The other quantities are unchecked. No measured shift was compared for Th.", "limits": "There is no silicon channel, gate metal or fixed charge, and the layer was put at the interface by hand. The potentials have no explicit long-range electrostatics. PET-MAD's energies favour large dipoles more than r²SCAN's do, so it probably exaggerates differences between layers. The slab's free faces can set its gap. The melt's height is fixed by an assumed volume for each oxide, which the added thickness mostly repeats.", "note": "This is one small glass. Its step scatters from glass to glass by 0.6 to 1.2 V, depending on the layer, so only the mean of many is a prediction. A state's shares are as the DFT code divides it among the atoms, and another division would give other shares.", "zero_of_the_shifts": "The blank only adds HfO₂ to HfO₂, which should shift nothing, yet its vacuum step lies 0.26 ± 0.05 V from that of the stack with no layer, for an unknown cause. So the zero of these shifts is unsure by about that much, and those from the blank were mostly more negative than the measured ones.", "threshold_shift_of_all_cells_V": {"mean": -0.426, "standard_error": 0.066, "cells": 126, "mean_from_the_stack_with_no_layer": -0.151}, "r2SCAN": {"vacuum_step_hafnia_less_silica_eV": -1.164, "slab_gap_eV": 4.392, "highest_filled_state_shares": {"Si": 0.0, "O": 0.95, "Hf": 0.04, "Th": 0.0, "Mg": 0.0}, "lowest_empty_state_shares": {"Si": 0.19, "O": 0.57, "Hf": 0.06, "Th": 0.16, "Mg": 0.02}, "threshold_shift_V": -0.452, "largest_force_left_eV_per_angstrom": 0.061, "dopants": {"Mg": {"effective_coordination_number": 3.9, "oxygen_bond_angstrom": 2.033, "share_of_its_oxygens_on_Si": 0.29, "share_of_its_oxygens_on_Hf": 0.57}, "Th": {"effective_coordination_number": 5.61, "oxygen_bond_angstrom": 2.34, "share_of_its_oxygens_on_Si": 0.3, "share_of_its_oxygens_on_Hf": 0.59}}, "Si_O_Si_bridges": 41, "oxygens_on_one_Si": 13, "O_O_bonds": 0}, "structure_from_the_learned_potentials": {"cell_angstrom": [10.5, 10.5, 29.0], "elements": "Si O Si O O O O O O Si O O O O Si Si O Si O Si O O O O Si O Si Si O O Si O O Si Si Si O O O Si O Si O O O Si Si Si Si O O O O O O O O O O O Si Si O O Si O O Si O O O O Hf O O O O O O O O O O O Hf Hf Hf O Hf O O O O O Hf Hf O O Hf O Hf O O O Hf O O O O Hf Hf O O Hf O O O O Hf Hf O O Hf Hf O O Hf O O Hf O O O Hf Hf O O O Hf O Hf O Hf O O Th Th O O O O O O O Mg Th O O O Mg Th Th Th O O O", "tags": "1110101011001010111000011000011000001001101011011110011011100010000111001111212221121112122211122121222212112221222121112112111221111221122122221111111111111111111111", "positions_angstrom": [[2.142, 8.584, 11.312], [10.489, 1.23, 10.31], [9.782, 7.324, 16.888], [9.895, 1.526, 6.042], [3.783, 1.576, 12.059], [2.95, 8.216, 5.319], [0.863, 9.533, 11.181], [3.954, 6.67, 8.744], [7.699, 9.855, 16.067], [0.089, 0.341, 11.68], [7.539, 0.433, 5.273], [5.524, 9.154, 5.244], [1.436, 7.096, 11.516], [8.316, 4.594, 7.685], [6.696, 9.186, 10.882], [4.426, 3.384, 8.567], [2.826, 4.041, 12.166], [7.201, 4.595, 8.823], [2.151, 2.511, 10.153], [0.412, 2.685, 6.584], [1.203, 8.597, 7.231], [1.874, 0.763, 8.209], [1.94, 2.366, 6.168], [7.28, 6.075, 9.482], [8.001, 6.418, 10.894], [10.326, 4.081, 6.02], [7.068, 9.426, 5.715], [8.041, 10.284, 8.314], [0.317, 2.795, 8.213], [5.477, 8.58, 9.961], [0.937, 10.33, 14.282], [9.375, 7.399, 7.265], [2.1, 6.208, 6.814], [9.219, 7.242, 5.647], [4.06, 9.236, 5.974], [2.875, 1.327, 7.019], [5.979, 3.461, 17.997], [3.12, 4.274, 8.239], [8.546, 5.795, 5.322], [6.958, 3.85, 11.618], [6.218, 9.912, 12.254], [1.636, 7.568, 6.041], [7.679, 7.927, 11.303], [5.764, 4.244, 8.214], [7.412, 3.546, 10.107], [3.318, 2.847, 11.208], [8.265, 1.59, 6.15], [4.198, 8.264, 9.018], [0.45, 6.642, 10.301], [4.577, 3.232, 10.201], [7.572, 10.119, 9.845], [0.289, 7.352, 5.114], [3.415, 0.221, 5.975], [9.58, 5.994, 10.889], [2.888, 8.711, 9.862], [9.588, 9.929, 7.978], [7.313, 5.372, 11.97], [1.099, 0.787, 12.911], [0.518, 8.82, 14.097], [7.849, 1.303, 7.729], [10.303, 8.498, 8.028], [2.657, 5.803, 8.288], [1.37, 5.783, 9.297], [7.112, 9.356, 7.347], [8.732, 4.411, 6.141], [4.313, 8.902, 7.525], [8.168, 8.371, 5.113], [1.062, 1.781, 9.234], [8.912, 7.108, 15.557], [10.407, 7.936, 9.509], [4.19, 2.051, 7.665], [7.878, 3.098, 5.648], [2.52, 7.418, 19.718], [0.19, 3.936, 16.506], [6.139, 6.032, 18.362], [7.779, 0.697, 20.164], [0.785, 4.307, 23.886], [6.185, 0.702, 18.104], [4.287, 4.308, 23.886], [0.786, 9.556, 23.886], [9.538, 1.898, 21.877], [4.306, 0.674, 20.168], [2.693, 0.848, 17.974], [7.786, 9.555, 23.886], [7.956, 10.037, 18.089], [1.899, 4.442, 13.879], [6.204, 7.502, 19.79], [4.288, 9.556, 23.886], [0.698, 4.898, 18.196], [6.037, 9.873, 22.066], [6.035, 1.9, 21.877], [9.538, 9.873, 22.066], [8.132, 2.678, 14.953], [4.485, 8.148, 15.861], [2.979, 6.867, 16.337], [2.536, 8.406, 23.457], [4.283, 7.116, 23.824], [2.436, 3.037, 15.13], [9.538, 3.156, 23.459], [9.692, 3.819, 19.008], [4.287, 5.741, 22.356], [7.789, 4.306, 23.887], [7.789, 7.114, 23.827], [4.288, 1.866, 23.833], [9.691, 7.566, 19.839], [2.536, 4.625, 22.068], [6.342, 8.512, 17.925], [9.405, 6.234, 18.128], [9.538, 4.62, 22.064], [6.037, 3.156, 23.46], [9.538, 8.405, 23.457], [7.574, 3.186, 19.982], [0.787, 7.114, 23.83], [4.288, 0.494, 22.361], [2.531, 7.152, 21.872], [4.311, 5.98, 20.215], [0.788, 1.865, 23.832], [0.768, 5.967, 20.107], [4.433, 4.801, 18.577], [9.383, 1.965, 19.779], [2.539, 1.903, 21.878], [5.698, 1.164, 14.785], [7.792, 4.664, 18.646], [2.537, 3.158, 23.461], [0.885, 8.53, 19.982], [2.664, 8.299, 17.819], [2.621, 1.842, 19.754], [6.038, 4.623, 22.068], [6.038, 7.149, 21.874], [5.974, 1.984, 19.663], [4.214, 3.188, 19.78], [1.83, 3.259, 18.504], [6.189, 5.42, 14.531], [7.788, 0.491, 22.359], [0.786, 5.743, 22.357], [0.75, 1.151, 20.219], [7.826, 6.026, 20.234], [7.787, 1.864, 23.828], [0.788, 0.493, 22.36], [9.589, 8.647, 17.786], [7.789, 5.74, 22.357], [9.54, 7.148, 21.875], [6.037, 8.406, 23.456], [2.538, 9.877, 22.069], [7.722, 4.794, 16.578], [6.488, 6.914, 16.042], [7.981, 0.528, 14.253], [9.376, 1.043, 18.001], [6.494, 2.9, 12.734], [0.777, 6.79, 16.536], [9.142, 0.229, 12.354], [3.164, 8.9, 12.489], [10.295, 0.67, 15.135], [2.368, 6.241, 14.521], [0.35, 6.947, 14.325], [1.164, 1.859, 16.569], [2.346, 0.113, 15.087], [0.006, 4.993, 13.892], [2.602, 5.828, 18.227], [9.222, 4.342, 15.274], [6.088, 3.439, 15.387], [4.222, 0.05, 13.476], [4.358, 9.769, 17.844], [4.37, 8.473, 19.754], [7.945, 8.621, 19.821], [4.415, 5.407, 16.545]]}, "structure_after_r2SCAN": {"cell_angstrom": [10.5, 10.5, 29.0], "elements": "Si O Si O O O O O O Si O O O O Si Si O Si O Si O O O O Si O Si Si O O Si O O Si Si Si O O O Si O Si O O O Si Si Si Si O O O O O O O O O O O Si Si O O Si O O Si O O O O Hf O O O O O O O O O O O Hf Hf Hf O Hf O O O O O Hf Hf O O Hf O Hf O O O Hf O O O O Hf Hf O O Hf O O O O Hf Hf O O Hf Hf O O Hf O O Hf O O O Hf Hf O O O Hf O Hf O Hf O O Th Th O O O O O O O Mg Th O O O Mg Th Th Th O O O", "tags": "1110101011001010111000011000011000001001101011011110011011100010000111001111212221121112122211122121222212112221222121112112111221111221122122221111111111111111111111", "positions_angstrom": [[2.212, 8.693, 11.307], [10.414, 1.269, 10.239], [10.101, 7.656, 16.618], [9.895, 1.526, 6.042], [3.87, 1.634, 12.148], [2.95, 8.216, 5.319], [0.963, 9.658, 11.096], [3.954, 6.67, 8.744], [7.91, 10.029, 15.825], [0.1, 0.402, 11.606], [7.539, 0.433, 5.273], [5.524, 9.154, 5.244], [1.406, 7.232, 11.585], [8.316, 4.594, 7.685], [6.734, 9.126, 10.88], [4.426, 3.384, 8.567], [2.948, 4.137, 12.056], [7.204, 4.573, 8.799], [2.154, 2.45, 10.206], [0.412, 2.685, 6.584], [1.203, 8.597, 7.231], [1.874, 0.763, 8.209], [1.94, 2.366, 6.168], [7.279, 6.022, 9.514], [8.037, 6.34, 10.908], [10.326, 4.081, 6.02], [7.068, 9.426, 5.715], [8.041, 10.284, 8.314], [0.317, 2.795, 8.213], [5.516, 8.544, 9.945], [1.054, 10.624, 14.179], [9.375, 7.399, 7.265], [2.1, 6.208, 6.814], [9.219, 7.242, 5.647], [4.06, 9.236, 5.974], [2.875, 1.327, 7.019], [6.147, 3.786, 17.74], [3.12, 4.274, 8.239], [8.546, 5.795, 5.322], [7.267, 3.64, 11.502], [6.273, 9.867, 12.242], [1.636, 7.568, 6.041], [7.663, 7.83, 11.346], [5.764, 4.244, 8.214], [7.543, 3.439, 9.955], [3.363, 2.823, 11.214], [8.265, 1.59, 6.15], [4.229, 8.25, 9.013], [0.483, 6.705, 10.328], [4.601, 3.159, 10.17], [7.608, 10.06, 9.847], [0.289, 7.352, 5.114], [3.415, 0.221, 5.975], [9.632, 6.0, 10.882], [2.924, 8.707, 9.848], [9.588, 9.929, 7.978], [7.473, 5.16, 11.927], [1.089, 1.009, 12.767], [0.72, 9.087, 14.059], [7.849, 1.303, 7.729], [10.303, 8.498, 8.028], [2.657, 5.803, 8.288], [1.419, 5.842, 9.352], [7.112, 9.356, 7.347], [8.732, 4.411, 6.141], [4.313, 8.902, 7.525], [8.168, 8.371, 5.113], [1.066, 1.786, 9.234], [9.248, 7.326, 15.297], [10.415, 7.974, 9.523], [4.19, 2.051, 7.665], [7.878, 3.098, 5.648], [2.82, 7.878, 19.466], [0.419, 4.274, 16.321], [6.42, 6.379, 18.198], [8.065, 1.14, 19.976], [1.095, 4.772, 23.65], [6.519, 1.063, 17.883], [4.596, 4.773, 23.651], [1.096, 10.022, 23.651], [9.848, 2.363, 21.641], [4.617, 1.117, 19.934], [3.04, 1.301, 17.747], [8.096, 10.02, 23.65], [8.247, 10.366, 17.805], [2.115, 4.697, 13.758], [6.461, 7.913, 19.543], [4.597, 10.021, 23.651], [1.013, 5.32, 17.96], [6.347, 10.338, 21.831], [6.344, 2.365, 21.642], [9.847, 10.338, 21.83], [8.245, 3.04, 14.893], [4.731, 8.601, 15.471], [3.261, 7.263, 16.077], [2.845, 8.871, 23.222], [4.593, 7.581, 23.588], [2.718, 3.381, 15.056], [9.847, 3.621, 23.224], [10.028, 4.219, 18.815], [4.597, 6.206, 22.121], [8.098, 4.772, 23.652], [8.099, 7.58, 23.591], [4.598, 2.331, 23.598], [9.988, 7.98, 19.59], [2.846, 5.09, 21.832], [6.568, 8.844, 17.66], [9.669, 6.621, 17.894], [9.847, 5.085, 21.828], [6.347, 3.621, 23.224], [9.847, 8.87, 23.222], [7.854, 3.612, 19.713], [1.096, 7.579, 23.595], [4.598, 0.959, 22.125], [2.84, 7.617, 21.637], [4.607, 6.444, 20.002], [1.097, 2.33, 23.597], [1.057, 6.413, 19.857], [4.684, 5.216, 18.402], [9.668, 2.37, 19.549], [2.848, 2.368, 21.643], [5.817, 1.414, 14.814], [8.125, 5.113, 18.451], [2.846, 3.623, 23.226], [1.173, 8.968, 19.704], [2.987, 8.721, 17.532], [2.953, 2.306, 19.528], [6.348, 5.089, 21.833], [6.347, 7.614, 21.639], [6.277, 2.376, 19.436], [4.543, 3.647, 19.658], [2.222, 3.732, 18.262], [6.428, 5.712, 14.36], [8.098, 0.956, 22.124], [1.096, 6.208, 22.121], [1.063, 1.618, 19.958], [8.162, 6.479, 20.013], [8.096, 2.33, 23.593], [1.098, 0.958, 22.124], [9.897, 9.007, 17.472], [8.099, 6.205, 22.122], [9.85, 7.614, 21.639], [6.346, 8.871, 23.221], [2.848, 10.342, 21.834], [7.93, 5.197, 16.412], [6.797, 7.268, 15.777], [8.129, 0.916, 14.122], [9.636, 1.403, 17.783], [6.974, 2.551, 12.532], [1.104, 7.078, 16.42], [9.18, 0.163, 12.289], [3.238, 9.02, 12.467], [10.44, 0.991, 15.03], [2.601, 6.52, 14.323], [0.582, 7.205, 13.914], [1.361, 2.2, 16.437], [2.479, 0.441, 14.942], [0.223, 5.212, 13.698], [2.92, 6.268, 18.021], [9.413, 4.688, 15.109], [6.216, 3.77, 15.386], [4.422, 0.066, 13.538], [4.663, 10.21, 17.54], [4.655, 8.929, 19.491], [8.236, 9.042, 19.522], [4.723, 5.86, 16.343]]}, "run_times": ["melt and quench of 2 cells with the learned potential PET-MAD, 64 runs (166 atoms): 3,061 to 6,061 s each on 4 vCPUs (AMD EPYC, Intel Xeon).", "r²SCAN relaxation, 127 runs (166 atoms): 162 to 914 s each on 16 vCPUs (AMD EPYC, Intel Xeon).", "HSE06 single point, 4 runs (166 atoms): 492 to 948 s each on 16 vCPUs (AMD EPYC, Intel Xeon)."]}